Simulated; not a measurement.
{"series": "The ions of ZrClₙ(OH)2, in the gas", "what_changes": "the number of Cl ligands, n", "about": "These values are gathered from the members' own records, and the series may have further members that aren't given here. A pair of members is compared in the methods that have both. The methods disagree on it if two put it in opposite orders, each by more than any stated margin, and it's otherwise too close to tell if one is within that margin. Signs are counted likewise. A percentage is null where the mean size is within the margin. Agreement between methods doesn't show that they're right.", "quantities": [{"quantity": "the vertical ionisation energy, in eV", "methods_and_checks": ["Single points in PySCF, in a triple-zeta basis with diffuse functions (quadruple zeta for CCSD(T)), on ωB97X-D3(BJ) structures, with a shared spin–orbit shift and, unless the value is vertical, zero-point energy. A member may never have been made. The check that follows covers only the members that are marked as within it. On 24 measured vertical ionisation energies of transition metals' compounds (d⁰ and d¹⁰ halides and oxides, metallocenes and two carbonyls), ωB97M-V is off by a mean of 0.22 eV (2.3%), which passes the limit of 5% that was set beforehand, as do its trends."], "members": [{"member": "Zr(OH)2", "note": "The methods disagree on the spin of Zr(OH)2: the singlet is lower in ωB97M-V, by up to 0.05 eV. The relaxed Zr(OH)2 is taken as the triplet in every method. The lowest state of Zr(OH)2⁺ at the neutral's structure differs from the neutral's by more than one electron's orbital, so a spectrum's first strong band may be another's.", "ωB97M-V": 6.29, "PBE0-D3(BJ)": 6.47, "r²SCAN-D4": 6.51, "B2GP-PLYP-D3(BJ)": 6.42, "CCSD(T)": 6.5}, {"member": "ZrCl(OH)2", "ωB97M-V": 7.07, "PBE0-D3(BJ)": 7.1, "r²SCAN-D4": 7.07, "B2GP-PLYP-D3(BJ)": 7.07, "CCSD(T)": 7.11}, {"member": "ZrCl2(OH)2", "ωB97M-V": 11.33, "PBE0-D3(BJ)": 10.92, "r²SCAN-D4": 10.64, "B2GP-PLYP-D3(BJ)": 11.2, "CCSD(T)": 11.38}], "agreement": {"margin": 0.05, "all methods": {"on_each_member's_sign": {"agree": 3, "disagree": 0}, "on_each_pair's_order": {"agree": 3, "disagree": 0}}, "PBE0-D3(BJ) against ωB97M-V": {"on_each_member's_sign": {"agree": 3, "disagree": 0}, "on_each_pair's_order": {"agree": 3, "disagree": 0}, "mean_difference": -0.0667, "mean_absolute_difference_as_percent_of_the_mean_size": 2.5, "mean_absolute_difference_in_changes_between_members_as_percent_of_their_mean_size": 11.7}, "r²SCAN-D4 against ωB97M-V": {"on_each_member's_sign": {"agree": 3, "disagree": 0}, "on_each_pair's_order": {"agree": 3, "disagree": 0}, "mean_difference": -0.157, "mean_absolute_difference_as_percent_of_the_mean_size": 3.7, "mean_absolute_difference_in_changes_between_members_as_percent_of_their_mean_size": 18.1}, "B2GP-PLYP-D3(BJ) against ωB97M-V": {"on_each_member's_sign": {"agree": 3, "disagree": 0}, "on_each_pair's_order": {"agree": 3, "disagree": 0}, "mean_difference": 0.0, "mean_absolute_difference_as_percent_of_the_mean_size": 1.1, "mean_absolute_difference_in_changes_between_members_as_percent_of_their_mean_size": 5.2}, "CCSD(T) against ωB97M-V": {"on_each_member's_sign": {"agree": 3, "disagree": 0}, "on_each_pair's_order": {"agree": 3, "disagree": 0}, "mean_difference": 0.1, "mean_absolute_difference_as_percent_of_the_mean_size": 1.2, "mean_absolute_difference_in_changes_between_members_as_percent_of_their_mean_size": 3.4}}}, {"quantity": "the adiabatic ionisation energy, in eV", "methods_and_checks": ["Single points in PySCF, in a triple-zeta basis with diffuse functions (quadruple zeta for CCSD(T)), on ωB97X-D3(BJ) structures, with a shared spin–orbit shift and, unless the value is vertical, zero-point energy. A member may never have been made. Each ion has the lowest form that any start reached. Other isomers weren't searched for, and may lie lower. The check that follows covers only the members that are marked as within it. On 23 measured adiabatic ionisation energies of transition metals' compounds (small oxides, carbonyls, Cp compounds and three monofluorides), ωB97M-V is off by a mean of 0.22 eV (2.9%), which passes the limit of 5% that was set beforehand, as do its trends."], "members": [{"member": "Zr(OH)2", "note": "The methods disagree on the spin of Zr(OH)2: the singlet is lower in ωB97M-V, by up to 0.05 eV. The relaxed Zr(OH)2 is taken as the triplet in every method.", "ωB97M-V": 6.05, "PBE0-D3(BJ)": 6.12, "r²SCAN-D4": 6.11, "B2GP-PLYP-D3(BJ)": 6.12, "CCSD(T)": 6.15}, {"member": "ZrCl(OH)2", "ωB97M-V": 6.87, "PBE0-D3(BJ)": 6.85, "r²SCAN-D4": 6.84, "B2GP-PLYP-D3(BJ)": 6.88, "CCSD(T)": 6.92}, {"member": "ZrCl2(OH)2", "ωB97M-V": 10.52, "PBE0-D3(BJ)": 10.35, "r²SCAN-D4": 10.32, "B2GP-PLYP-D3(BJ)": 10.53, "CCSD(T)": 10.65}], "agreement": {"margin": 0.05, "all methods": {"on_each_member's_sign": {"agree": 3, "disagree": 0}, "on_each_pair's_order": {"agree": 3, "disagree": 0}}, "PBE0-D3(BJ) against ωB97M-V": {"on_each_member's_sign": {"agree": 3, "disagree": 0}, "on_each_pair's_order": {"agree": 3, "disagree": 0}, "mean_difference": -0.04, "mean_absolute_difference_as_percent_of_the_mean_size": 1.1, "mean_absolute_difference_in_changes_between_members_as_percent_of_their_mean_size": 5.4}, "r²SCAN-D4 against ωB97M-V": {"on_each_member's_sign": {"agree": 3, "disagree": 0}, "on_each_pair's_order": {"agree": 3, "disagree": 0}, "mean_difference": -0.0567, "mean_absolute_difference_as_percent_of_the_mean_size": 1.2, "mean_absolute_difference_in_changes_between_members_as_percent_of_their_mean_size": 5.8}, "B2GP-PLYP-D3(BJ) against ωB97M-V": {"on_each_member's_sign": {"agree": 3, "disagree": 0}, "on_each_pair's_order": {"agree": 3, "disagree": 0}, "mean_difference": 0.03, "mean_absolute_difference_as_percent_of_the_mean_size": 0.4, "mean_absolute_difference_in_changes_between_members_as_percent_of_their_mean_size": 1.3}, "CCSD(T) against ωB97M-V": {"on_each_member's_sign": {"agree": 3, "disagree": 0}, "on_each_pair's_order": {"agree": 3, "disagree": 0}, "mean_difference": 0.0933, "mean_absolute_difference_as_percent_of_the_mean_size": 1.2, "mean_absolute_difference_in_changes_between_members_as_percent_of_their_mean_size": 1.8}}}, {"quantity": "the adiabatic electron affinity, in eV", "methods_and_checks": ["Single points in PySCF, in a triple-zeta basis with diffuse functions (quadruple zeta for CCSD(T)), on ωB97X-D3(BJ) structures, with a shared spin–orbit shift and, unless the value is vertical, zero-point energy. A member may never have been made. Each ion has the lowest form that any start reached. Other isomers weren't searched for, and may lie lower. The check that follows covers only the members that are marked as within it. On 36 measured adiabatic electron affinities of transition metals' compounds (mostly oxides and carbonyls, with only two halides), ωB97M-V is off by a mean of 0.20 eV (9.8%), which passes the limit of 12% that was set beforehand, as do its trends."], "members": [{"member": "Zr(OH)2", "note": "The methods disagree on the spin of Zr(OH)2: the singlet is lower in ωB97M-V, by up to 0.05 eV. The relaxed Zr(OH)2 is taken as the triplet in every method.", "ωB97M-V": 0.65, "PBE0-D3(BJ)": 0.45, "r²SCAN-D4": 0.41, "B2GP-PLYP-D3(BJ)": 0.59, "CCSD(T)": 0.73}, {"member": "ZrCl(OH)2", "ωB97M-V": 0.59, "PBE0-D3(BJ)": 0.53, "r²SCAN-D4": 0.5, "B2GP-PLYP-D3(BJ)": 0.63, "CCSD(T)": 0.73}, {"member": "ZrCl2(OH)2", "ωB97M-V": 0.52, "PBE0-D3(BJ)": 0.49, "r²SCAN-D4": 0.51, "B2GP-PLYP-D3(BJ)": 0.43, "CCSD(T)": 0.47}], "agreement": {"margin": 0.05, "all methods": {"on_each_member's_sign": {"agree": 3, "disagree": 0}, "on_each_pair's_order": {"agree": 0, "disagree": 2, "too_close_to_tell": 1}}, "PBE0-D3(BJ) against ωB97M-V": {"on_each_member's_sign": {"agree": 3, "disagree": 0}, "on_each_pair's_order": {"agree": 0, "disagree": 1, "too_close_to_tell": 2}, "mean_difference": -0.0967, "mean_absolute_difference_as_percent_of_the_mean_size": 16.5, "mean_absolute_difference_in_changes_between_members_as_percent_of_their_mean_size": 130.8}, "r²SCAN-D4 against ωB97M-V": {"on_each_member's_sign": {"agree": 3, "disagree": 0}, "on_each_pair's_order": {"agree": 0, "disagree": 2, "too_close_to_tell": 1}, "mean_difference": -0.113, "mean_absolute_difference_as_percent_of_the_mean_size": 19.3, "mean_absolute_difference_in_changes_between_members_as_percent_of_their_mean_size": 176.9}, "B2GP-PLYP-D3(BJ) against ωB97M-V": {"on_each_member's_sign": {"agree": 3, "disagree": 0}, "on_each_pair's_order": {"agree": 2, "disagree": 0, "too_close_to_tell": 1}, "mean_difference": -0.0367, "mean_absolute_difference_as_percent_of_the_mean_size": 10.8, "mean_absolute_difference_in_changes_between_members_as_percent_of_their_mean_size": 100.0}, "CCSD(T) against ωB97M-V": {"on_each_member's_sign": {"agree": 3, "disagree": 0}, "on_each_pair's_order": {"agree": 2, "disagree": 0, "too_close_to_tell": 1}, "mean_difference": 0.0567, "mean_absolute_difference_as_percent_of_the_mean_size": 15.3, "mean_absolute_difference_in_changes_between_members_as_percent_of_their_mean_size": 146.2}}}, {"quantity": "the peak of the total cross section for ionisation by electrons, in Å²", "methods_and_checks": ["The binary-encounter-Bethe (BEB) model, on PySCF's Hartree–Fock orbitals with its threshold moved to DFT's ionisation energy, or on G₀W₀'s levels from ωB97X-D3(BJ). Both have core potentials beyond Ne. On 1 measured peak cross section of a transition metal's compound, BEB on Hartree–Fock's levels is off by 0.30 Å² (2.0%), but that is too few to judge."], "members": [{"member": "Zr(OH)2", "note": "The methods disagree on the spin of Zr(OH)2: the singlet is lower in ωB97M-V, by up to 0.05 eV. The relaxed Zr(OH)2 is taken as the triplet in every method.", "BEB on Hartree–Fock's levels": 8.77, "BEB on G₀W₀'s levels": 10.3}, {"member": "ZrCl(OH)2", "BEB on Hartree–Fock's levels": 11.0, "BEB on G₀W₀'s levels": 12.6}, {"member": "ZrCl2(OH)2", "BEB on Hartree–Fock's levels": 13.1, "BEB on G₀W₀'s levels": 15.1}], "agreement": {"BEB on G₀W₀'s levels against BEB on Hartree–Fock's levels": {"on_each_member's_sign": {"agree": 3, "disagree": 0}, "on_each_pair's_order": {"agree": 3, "disagree": 0}, "mean_difference": 1.71, "mean_absolute_difference_as_percent_of_the_mean_size": 15.6, "mean_absolute_difference_in_changes_between_members_as_percent_of_their_mean_size": 10.9}}}, {"quantity": "the mean static electronic polarisability, in Å³", "methods_and_checks": ["ωB97M-V without its VV10 term, in PySCF, with all electrons in x2c-TZVPPall and diffuse functions. The polarisability is the electronic part alone, from the dipole in small static fields. The check that follows covers only the members that are marked as within it. On 16 measured polarisabilities (of hydrides, halides, three metallocenes and OsO4), ωB97M-V is off by a mean of 0.31 Å³ (3.6%), which passes the limit of 6% that was set beforehand, as do its trends."], "members": [{"member": "Zr(OH)2", "note": "The methods disagree on the spin of Zr(OH)2: the singlet is lower in ωB97M-V, by up to 0.05 eV. The relaxed Zr(OH)2 is taken as the triplet in every method.", "ωB97M-V": 13.6}, {"member": "ZrCl(OH)2", "ωB97M-V": 10.4}, {"member": "ZrCl2(OH)2", "ωB97M-V": 11.3}]}]}